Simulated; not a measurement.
{"formula": "Hf2AsP", "space_group": "P6_3/mmc", "property": "electron–phonon coupling and superconductivity", "method": {"name": "An attempt at harmonic phonons and their coupling to the electrons by linear response in PBEsol, with spin–orbit coupling, and then at the isotropic Eliashberg equations, with an assumed μ* of 0.13, the conventional value (arXiv:cond-mat/9604124), which we take at the phonons' root mean square energy", "program": "dft"}, "notes": ["The second relaxation has no spin–orbit coupling.", "It's in PBEsol since we don't run r²SCAN's linear response with spin–orbit coupling."], "caution": "Some of these results are doubtful; see the notes after them.", "structure": {"cell": {"a": 3.716, "c": 12.517}, "sites": [["Hf", "4f", "1/3", "2/3", 0.6118], ["As", "2c", "1/3", "2/3", 0.25], ["P", "2a", 0, 0, 0]], "relaxed_in": "r²SCAN", "starting_structure": "a calculated one from the Alexandria database"}, "values": {"electron_phonon_coupling_lambda": null, "superconducting_temperature_K": null}, "ground_state": {"method": "r²SCAN", "program": "dft", "energy_above_hull_meV_per_atom": 0, "magnetic_order": "none"}, "notes_on_the_results": {"notes": ["No value is given. Its Fermi surface has features that are too fine for the mesh. There were 2 runs, in which the phonons' mesh, the k-points and the Fermi surface's mesh stood for supercells of the following widths. At 11, 33 and 88 Å, the Fermi surface wasn't well resolved, and λ was 0.21. At 11, 33 and 132 Å, the same happened. No larger mesh was tried, by our limits on a calculation's memory and time.", "The run's numbers follow all the same. They may be far off.", "The DFT code relaxed the crystal again in PBEsol, where its volume is 2.4% smaller. Linear response gave its harmonic phonons and their coupling to the electrons, with spin–orbit coupling, on a mesh that stands for a supercell 11 Å wide. The electrons' smearing of 0.4 eV, with which the phonons were calculated, can hide a weak charge-density wave. For the sums over the Fermi surface, the phonons and their coupling were interpolated onto a much denser mesh.", "Coupling: λ = 0.21, with 0.25 states per eV per atom at PBEsol's Fermi level. The density of states is averaged over much less than 0.1 eV, and a mean over that range differs from it. The phonons that couple have a logarithmic mean of 14.1 meV and a root mean square of 21.5 meV, so λ⟨ω²⟩ = 97 meV². That product goes inversely as the mass of the atoms that move, so it weighs light atoms most, and compares the strength of scattering only between crystals of like masses. The highest phonon is 50.4 meV.", "Phonons under 14.3 meV give half of λ. By wavevector, the 18% of the zone that couples most strongly gives half. The three lowest of the 24 branches give 24%. By the atoms that move, Hf gives 0.15, As gives 0.03 and P gives 0.03.", "Transition: the isotropic Eliashberg equations give none down to 0.1 K with an assumed repulsion of μ* = 0.13, or even 0.10.", "The coupling makes the electrons 1 + λ = 1.21 times as heavy, and with that their heat capacity over the temperature is γ = 2.80 mJ/(mol K²) per formula unit. The bands alone give a plasma energy of E = 2.7 eV and a Fermi speed of v = 0.45 × 10⁶ m/s, in the mean over directions. With no isotropic transition, no gap, penetration depth or coherence length is given.", "With an eighth of the points on the mesh for the Fermi surface, λ comes out 2% higher. The density of states on the mesh for the Fermi surface is 34% above the converged one, so λ is probably about as much too high. The figure that is given for the states at the Fermi level is the converged one, and not the mesh's. These numbers are from the run at 11, 33 and 132 Å. The phonons were calculated directly at none of the wavevectors that would double the primitive cell, so an instability there could be missed."], "on_the_method": {"known_error": "In our tests on 11 heavy superconductors it gave 0.4 to 3.4 times the measured transition temperatures, and typically 0.8 times. Those runs had passed the checks that this one failed."}}, "run_times": {"this_property": ["PBEsol single point, 2 runs (8 atoms): 5 s (72 k-points) and 19 s (784 k-points) on 4 vCPUs (Intel Xeon).", "PBEsol relaxation (8 atoms, 300 k-points, 5 steps): 17 s on 4 vCPUs (Intel Xeon).", "PBEsol+SOC DFPT electron–phonon coupling with its ground state, Boltzmann resistivity and Eliashberg equations, 2 runs (8 atoms, 243 k-points, 9-point q-mesh): 90 min (15,552-point fine k- and q-mesh) and 90 min (4,608-point fine k- and q-mesh) on 60 vCPUs (Intel Xeon).", "Together these used 180 vCPU-hours."]}}